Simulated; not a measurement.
{"formula": "TiTaMnCo", "space_group": "F-43m", "property": "optical response and colour of a metal", "method": {"name": "r²SCAN", "program": "dft", "known_error": "In our tests on 21 metals, its reflectance near 633 nm missed the measured one by 4 percentage points in the median, but by 19 to 28 in copper, TiN and AuAl₂, and in an earlier test by 38 in VN."}, "notes": ["The spectrum is that of independent particles, without local fields or spin–orbit coupling. The free electrons' damping isn't calculated, but taken as 0.1 eV. The transitions between bands are smeared by 0.1 eV, and their lifetimes, which would smooth peaks and dips, are left out.", "A reflectance is a flat surface's at normal incidence, and the colour is that of its mirror reflection in daylight. They and ε are means over polarisations. The film is free-standing and has that mean ε, and the sunlight is AM1.5G. The sphere is far smaller than the wavelength, and a value for a range is a mean over photon energy.", "These are the figures of the magnetic order that is given, and can change much with that order. The plasma energy and colour can be far off if the moments are false.", "The lowest plasmon is taken as the first energy at which ε₁ rises through zero with an ε₂ under 2, or under 5 if that zero is sharp. The strongest peak of energy loss can lie far higher. Over 8 eV ε₁ often grazes zero, so the plasmon can be many eV wide, and another zero could have counted. Its energy hasn't been tested against measurement.", "The remaining notes are on the crystal's structure and ground state.", "r²SCAN puts the magnetic metals Cr, Fe and Co too low in energy beside many of their compounds, so one that has been made can seem unstable, most of all where that element is among its competing phases.", "r²SCAN can give a metal moments that are too large, or that the real one lacks, and can choose the wrong order."], "structure": {"cell": {"a": 6.026}, "sites": [["Ti", "4a", 0, 0, 0], ["Ta", "4b", 0.5, 0.5, 0.5], ["Mn", "4c", 0.25, 0.25, 0.25], ["Co", "4d", 0.75, 0.75, 0.75]], "relaxed_in": "r²SCAN", "starting_structure": "a calculated one from the Alexandria database"}, "values": {"unscreened_plasma_energy_of_free_electrons_eV": 3.87, "lowest_plasmon_eV": 10.43, "interband_onset_eV": null, "reflectance_percent": {"450 nm": 57, "550 nm": 54, "633 nm": 54, "650 nm": 54}, "permittivity_at_633_nm": {"ε1": 14, "ε2": 28}, "interband_ε2": {"0.5 eV": 18, "0.75 eV": 20, "1 eV": 27, "1.25 eV": 26, "1.5 eV": 24, "2 eV": 28, "3 eV": 26, "5 eV": 16}, "colour_CIELAB": {"L*": 79, "a*": 0, "b*": -2, "C*": 2}, "sunlight_absorbed_by_an_opaque_piece_percent": 45, "daylight_through_a_10_nm_film_percent": 15, "absorption_of_a_small_sphere_in_water_um2_per_um3": {"400 to 700 nm": 8.0, "700 to 1350 nm": 3.9}, "mean_interband_ε2_from_800_to_2500_nm": 23}, "ground_state": {"method": "r²SCAN", "program": "dft", "energy_above_hull_meV_per_atom": 54, "magnetic_order": "ferromagnetic"}, "notes_on_the_results": {"notes": ["The mean ε₁ first rises through zero at 0.71 eV, but with an ε₂ of 23 that is too damped to count as a plasmon. The lowest zero that is sharp, or has little loss, is the plasmon at 10.43 eV.", "Up to 8 eV, the mean ε₂ of the transitions between bands has local peaks of 29 at 2.5 eV and 20 at 4.6 eV. It is already over 1 at 0.3 eV, the lowest energy that is looked at, so no onset is given. A clear window, in which it stays under 1 just above the plasmon, is looked for only where the plasmon lies under 5 eV.", "Between 0.5 and 5 eV, a small sphere of it in water absorbs with its most prominent peak at 4.24 eV, where its cross-section for each volume is 28 μm² per μm³ and ε is −0.53 + 16i. The sphere's plasmon needs ε₁ near −3.5 and a small ε₂."]}, "run_times": {"this_property": ["r²SCAN single point with independent-particle optics (4 atoms, 16×16×16 k-mesh, 68 bands, k·p interpolation between the k-points, spin-polarised): 2.0 min on 4 vCPUs (Intel Xeon)."]}}